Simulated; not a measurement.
{"formula": "MnSn2Cl6", "space_group": "P4_2/mnm", "property": "electric field gradients and quadrupole couplings", "method": {"name": "r²SCAN+U+rVV10 (U = 1.7 eV on Mn)", "program": "dft", "known_error": "In our tests on 74 crystals, none a known magnet or with a U, 83 quadrupole couplings lay typically 10% from the measured ones, but small ones can be far off, and in four salts with nearly degenerate d orbitals Fe's Mössbauer splittings were mostly 1.6 to 3 times too large."}, "notes": ["The gradients are for atoms at rest. Vzz is the tensor's principal value of largest size. A coupling is the size of eQVzz/h, for the isotope's tabulated quadrupole moment Q (Stone, IAEA, INDC(NDS)-0833, 2021). A site's number counts its element's sites in the structure's order.", "Spin–orbit coupling is left out, which can move the gradients at and beside Sn. In our tests it moved some heavy elements' by next to nothing, and Bi's in Bi₂Se₃ by over half.", "The gradients are those of the magnetic state, whose order, uneven filling of the orbitals or slight distortion can give a site a gradient or an asymmetry that the structure's symmetry forbids. Where it makes a site's atoms differ, the largest is given. An NQR line leaves out the hyperfine field of that order, which would split it.", "The remaining notes are on the crystal's structure and ground state.", "In our tests on five chlorides and bromides, the gap in r²SCAN with a U was up to 1.5 eV too narrow.", "r²SCAN+U+rVV10 can choose the wrong magnetic order, or give one to a crystal that really has none."], "values": {"sites": {"Mn": {"Vzz_1e21_V_per_m2": 0.56, "asymmetry": 0.78, "isotope": "55Mn", "quadrupole_coupling_size_MHz": 4.46, "highest_NQR_line_MHz": 1.22}, "Sn": {"Vzz_1e21_V_per_m2": -2.27, "asymmetry": 0.44}, "Cl1": {"Vzz_1e21_V_per_m2": -9.32, "asymmetry": 0.76, "Vzz_axis": "at right angles to c", "isotope": "35Cl", "quadrupole_coupling_size_MHz": 18.4, "highest_NQR_line_MHz": 10.0}, "Cl2": {"Vzz_1e21_V_per_m2": -8.97, "asymmetry": 0.37, "Vzz_axis": "at right angles to c", "isotope": "35Cl", "quadrupole_coupling_size_MHz": 17.7, "highest_NQR_line_MHz": 9.05}}}, "structure": {"cell": {"a": 6.416, "c": 12.293}, "sites": [["Mn", "2a", 0, 0, 0], ["Sn", "4e", 0, 0, 0.3337], ["Cl", "4f", 0.2804, 0.2804, 0], ["Cl", "8j", 0.3105, 0.3105, 0.3473]], "relaxed_in": "r²SCAN+U+rVV10 (U = 1.7 eV on Mn)", "starting_structure": "a calculated one from the Alexandria database"}, "ground_state": {"method": "r²SCAN+U+rVV10", "program": "dft", "energy_above_hull_meV_per_atom": 69, "magnetic_order": "antiferromagnetic"}, "notes_on_the_results": {"notes": ["By Löwdin's projections, Cl1's p orbital along the axis of Vzz holds 1.95 electrons, and the two across it 1.79 each on average; Cl2's p orbital along the axis of Vzz holds 1.95 electrons, and the two across it 1.78 each on average. These counts move charge from anions to cations, so they compare only between sites with like neighbours, and to about 0.03 electron. In our tests an imbalance of under 0.2 electron followed the gradient poorly."]}, "run_times": {"this_property": ["r²SCAN+U+rVV10 single point with electric field gradients (36 atoms, 48 k-points, spin-polarised): 2.0 min on 16 vCPUs (Intel Xeon).", "r²SCAN+U+rVV10 single point (36 atoms, 48 k-points, spin-polarised): 3.8 min on 16 vCPUs (Intel Xeon).", "Together these used 92 vCPU-minutes."]}}